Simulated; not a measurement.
{"material": "amorphous SiO₂/largely crystalline HfO₂ with an oxide layer of 75% Ce and 25% Sc", "family": "dipole layers between amorphous silica and largely crystalline hafnia", "design": {"dopant": "Ce", "codopant": "Sc", "share": 25}, "added_cations_1e14_per_cm2": {"Ce": 5.44, "Sc": 1.81}, "method": "Learned potentials made this structure. NEP89 quenched the two films, and PET-MAD relaxed them, and then, with every mass set to 25 u, melted the middle of the stack at 5000 K, held it at 3200 K for 4.5 ps, cooled it to 1400 K in 9 ps and then to 100 K, and relaxed it. r²SCAN at 500 eV (PAW, Γ point, dipole correction) then relaxed it for up to 12 steps, towards 0.12 eV/Å. Atoms tagged 0 stayed where the potentials put them, and those tagged 2 moved as one body. The undoped stacks' and crystalline oxides' values were calculated beforehand in the DFT code, with the same PAW files. A threshold shift is the vacuum step of a blank, which is the same stack with a layer of HfO₂, less this stack's.", "check_against_measurements": "This method missed its check: for six elements, differences between mean shifts were 0.32 V off, where 0.25 was allowed and predicting no change gives 0.44. That supports a large change's direction, and not its size. The other quantities are unchecked. No measured shift was compared for Ce. Measured with Sc alone, in other stacks: −0.05 V for a whole film of its oxide, with fixed charge taken out (Adachi et al., ECS Transactions 11(4), 157, 2007).", "limits": "There is no silicon channel, gate metal or fixed charge, and the layer was put at the interface by hand. The potentials have no explicit long-range electrostatics. PET-MAD's energies favour large dipoles more than r²SCAN's do, so it probably exaggerates differences between layers. The slab's free faces can set its gap. The melt's height is fixed by an assumed volume for each oxide, which the added thickness mostly repeats.", "note": "This is one small glass. Its step scatters from glass to glass by 0.6 to 1.2 V, depending on the layer, so only the mean of many is a prediction. A state's shares are as the DFT code divides it among the atoms, and another division would give other shares.", "zero_of_the_shifts": "The blank only adds HfO₂ to HfO₂, which should shift nothing, yet its vacuum step lies 0.26 ± 0.05 V from that of the stack with no layer, for an unknown cause. So the zero of these shifts is unsure by about that much, and those from the blank were mostly more negative than the measured ones.", "threshold_shift_of_all_cells_V": {"mean": -0.376, "standard_error": 0.057, "cells": 125, "mean_from_the_stack_with_no_layer": -0.111}, "r2SCAN": {"vacuum_step_hafnia_less_silica_eV": -1.004, "slab_gap_eV": 1.93, "highest_filled_state_shares": {"O": 0.92, "Si": 0.0, "Hf": 0.03, "Ce": 0.05, "Sc": 0.0}, "lowest_empty_state_shares": {"O": 0.03, "Si": 0.0, "Hf": 0.0, "Ce": 0.96, "Sc": 0.0}, "threshold_shift_V": -0.54, "largest_force_left_eV_per_angstrom": 0.065, "dopants": {"Ce": {"effective_coordination_number": 5.38, "oxygen_bond_angstrom": 2.252, "share_of_its_oxygens_on_Si": 0.18, "share_of_its_oxygens_on_Hf": 0.68}, "Sc": {"effective_coordination_number": 4.42, "oxygen_bond_angstrom": 2.029, "share_of_its_oxygens_on_Si": 0.38, "share_of_its_oxygens_on_Hf": 0.5}}, "Si_O_Si_bridges": 44, "oxygens_on_one_Si": 8, "O_O_bonds": 0}, "structure_from_the_learned_potentials": {"cell_angstrom": [10.5, 10.5, 29.0], "elements": "O Si Si Si O O O Si O O O O O O O Si O O Si Si O O Si O O Si O O Si O Si O Si O Si O O O Si O O O O O Si Si O O O Si O O O O Si O O Si O O O O O Si O Si O Si Si Si O O O O O Hf O Hf O O Hf Hf Hf Hf Hf O O O Hf O O O O Hf O Hf O O O O O O O O O O O O O Hf O Hf Hf O Hf Hf O O O O Hf Hf O O O Hf O O Hf O Hf Hf Hf O O O Hf O O O O Hf O O O O O O O Ce O O O O O O Ce Ce O Sc Sc O O Ce O Ce Ce", "tags": "11101010011010101100010010001110100001111110111101101010100001010011101011112111111121212122222122121222122212212221111121112221112222112212212111111111111111111111111", "positions_angstrom": [[0.928, 8.5, 12.728], [6.105, 9.596, 10.151], [1.997, 8.491, 11.538], [6.634, 8.382, 7.322], [7.872, 1.914, 12.684], [3.826, 2.789, 8.637], [6.572, 8.358, 11.15], [9.465, 2.589, 8.089], [0.504, 2.255, 7.626], [8.351, 7.175, 12.788], [1.29, 8.532, 10.044], [0.215, 10.23, 7.583], [4.545, 10.049, 9.827], [9.564, 5.928, 5.902], [6.736, 0.385, 10.897], [0.152, 10.073, 5.948], [1.406, 3.048, 10.149], [7.483, 3.527, 10.615], [8.408, 1.641, 5.653], [4.251, 2.934, 7.097], [5.741, 6.997, 7.324], [6.987, 5.237, 17.961], [5.97, 5.375, 7.244], [7.142, 5.053, 6.181], [7.83, 6.183, 10.349], [5.689, 0.572, 5.915], [8.088, 7.968, 6.778], [10.138, 7.206, 8.213], [0.119, 2.382, 10.893], [2.889, 7.126, 11.501], [6.817, 4.948, 10.238], [8.391, 1.663, 7.288], [3.028, 3.138, 10.068], [6.766, 9.087, 8.764], [2.854, 0.858, 5.96], [1.548, 0.157, 5.288], [4.211, 0.313, 5.245], [1.802, 0.589, 9.698], [0.115, 7.443, 9.738], [7.408, 8.451, 14.993], [5.733, 5.224, 11.455], [1.438, 5.301, 12.715], [3.172, 4.653, 10.636], [4.683, 4.481, 6.798], [8.002, 7.538, 11.242], [3.239, 0.329, 10.462], [5.386, 3.725, 13.724], [9.563, 2.102, 9.641], [3.076, 2.492, 6.035], [8.269, 3.314, 12.025], [0.784, 6.045, 10.28], [6.43, 4.784, 8.68], [9.348, 8.102, 10.547], [9.149, 4.119, 7.693], [7.696, 7.028, 14.285], [2.651, 0.53, 7.571], [2.886, 9.865, 11.718], [9.586, 7.378, 6.679], [9.504, 0.503, 5.254], [8.792, 3.213, 5.254], [6.974, 1.133, 5.064], [3.611, 1.869, 11.012], [6.045, 9.573, 6.409], [6.162, 4.924, 13.001], [5.433, 1.809, 6.951], [8.686, 4.574, 6.199], [8.473, 9.893, 12.683], [7.284, 0.42, 12.45], [2.06, 5.714, 11.292], [1.196, 0.878, 8.204], [3.659, 10.135, 14.863], [10.424, 8.464, 5.782], [8.328, 2.635, 20.226], [1.396, 7.892, 20.282], [10.146, 5.255, 18.417], [6.831, 9.061, 19.813], [10.189, 1.336, 22.121], [3.375, 3.965, 19.815], [4.9, 8.275, 20.192], [5.009, 5.268, 19.846], [4.951, 1.348, 17.852], [10.006, 3.86, 19.746], [10.342, 9.104, 19.636], [2.992, 9.098, 19.796], [6.689, 5.115, 23.509], [1.436, 2.951, 20.136], [4.941, 9.067, 23.874], [4.986, 2.723, 20.29], [4.941, 7.699, 22.403], [2.666, 2.964, 14.278], [3.185, 3.865, 21.923], [6.689, 6.583, 22.115], [10.193, 3.864, 21.926], [10.189, 5.114, 23.512], [3.187, 1.335, 22.118], [8.1, 1.307, 18.604], [4.936, 3.818, 23.874], [1.442, 9.064, 23.875], [6.789, 7.799, 18.286], [10.188, 6.583, 22.119], [5.897, 0.095, 16.625], [1.441, 3.817, 23.886], [1.438, 1.006, 23.936], [8.439, 1.01, 23.935], [8.671, 10.289, 19.744], [8.436, 6.262, 23.933], [6.696, 3.862, 21.926], [4.94, 1.008, 23.928], [9.596, 8.098, 17.974], [4.94, 2.449, 22.402], [6.697, 9.112, 21.92], [10.103, 2.151, 16.035], [1.438, 7.698, 22.401], [1.438, 6.26, 23.933], [8.44, 7.701, 22.401], [8.528, 6.473, 18.61], [2.86, 5.171, 18.323], [1.387, 10.481, 20.118], [4.743, 5.075, 16.433], [1.533, 1.992, 16.662], [10.189, 10.361, 23.506], [1.614, 1.323, 18.571], [6.272, 0.345, 19.148], [6.017, 0.221, 13.484], [3.191, 6.584, 22.119], [6.692, 10.364, 23.505], [10.191, 9.113, 21.919], [8.531, 7.813, 20.282], [6.634, 4.054, 19.77], [8.732, 0.645, 16.876], [1.438, 2.451, 22.41], [8.441, 2.453, 22.408], [3.188, 10.36, 23.505], [8.444, 3.818, 23.885], [0.68, 10.047, 17.759], [8.333, 5.137, 20.17], [3.188, 5.113, 23.51], [6.693, 1.335, 22.116], [4.61, 7.932, 16.046], [4.941, 6.26, 23.936], [8.443, 9.067, 23.876], [5.622, 9.443, 15.167], [3.188, 9.112, 21.918], [3.398, 0.112, 18.447], [6.568, 2.698, 18.122], [7.751, 4.477, 13.014], [2.161, 6.209, 15.562], [6.256, 6.212, 14.024], [3.303, 2.621, 18.314], [0.377, 6.001, 14.458], [9.849, 3.5, 11.801], [0.418, 4.045, 15.494], [0.489, 8.272, 15.377], [10.044, 2.306, 18.331], [4.703, 2.39, 16.046], [10.337, 0.536, 14.884], [4.826, 6.621, 17.992], [2.624, 4.038, 16.347], [3.017, 7.941, 18.137], [10.36, 10.211, 13.062], [9.723, 9.439, 16.418], [8.7, 6.177, 15.21], [8.282, 3.096, 15.805], [2.48, 8.553, 16.087], [0.374, 1.136, 11.84], [6.539, 3.996, 15.983], [4.087, 1.753, 13.926]]}, "structure_after_r2SCAN": {"cell_angstrom": [10.5, 10.5, 29.0], "elements": "O Si Si Si O O O Si O O O O O O O Si O O Si Si O O Si O O Si O O Si O Si O Si O Si O O O Si O O O O O Si Si O O O Si O O O O Si O O Si O O O O O Si O Si O Si Si Si O O O O O Hf O Hf O O Hf Hf Hf Hf Hf O O O Hf O O O O Hf O Hf O O O O O O O O O O O O O Hf O Hf Hf O Hf Hf O O O O Hf Hf O O O Hf O O Hf O Hf Hf Hf O O O Hf O O O O Hf O O O O O O O Ce O O O O O O Ce Ce O Sc Sc O O Ce O Ce Ce", "tags": "11101010011010101100010010001110100001111110111101101010100001010011101011112111111121212122222122121222122212212221111121112221112222112212212111111111111111111111111", "positions_angstrom": [[1.066, 8.524, 12.847], [6.028, 9.516, 10.123], [2.022, 8.456, 11.564], [6.634, 8.382, 7.322], [7.703, 1.802, 12.705], [3.826, 2.789, 8.637], [6.483, 8.247, 11.097], [9.465, 2.589, 8.089], [0.504, 2.255, 7.626], [8.178, 7.068, 12.873], [1.22, 8.51, 10.126], [0.215, 10.23, 7.583], [4.483, 9.946, 9.709], [9.564, 5.928, 5.902], [6.565, 0.321, 10.898], [0.152, 10.073, 5.948], [1.355, 2.955, 10.238], [7.373, 3.415, 10.592], [8.408, 1.641, 5.653], [4.251, 2.934, 7.097], [5.741, 6.997, 7.324], [6.348, 5.172, 17.68], [5.97, 5.375, 7.244], [7.142, 5.053, 6.181], [7.841, 6.071, 10.438], [5.689, 0.572, 5.915], [8.088, 7.968, 6.778], [10.138, 7.206, 8.213], [0.026, 2.302, 10.932], [2.842, 7.049, 11.516], [6.788, 4.877, 10.224], [8.391, 1.663, 7.288], [2.979, 3.088, 10.062], [6.766, 9.087, 8.764], [2.854, 0.858, 5.96], [1.548, 0.157, 5.288], [4.211, 0.313, 5.245], [1.77, 0.534, 9.689], [0.074, 7.407, 9.757], [7.005, 8.402, 14.913], [5.599, 5.171, 11.306], [1.225, 5.267, 12.637], [3.09, 4.596, 10.641], [4.683, 4.481, 6.798], [7.923, 7.46, 11.292], [3.228, 0.261, 10.384], [5.093, 3.628, 13.504], [9.522, 2.09, 9.633], [3.076, 2.492, 6.035], [8.101, 3.194, 12.028], [0.765, 6.0, 10.204], [6.43, 4.784, 8.68], [9.32, 8.005, 10.657], [9.149, 4.119, 7.693], [7.306, 6.949, 14.289], [2.651, 0.53, 7.571], [2.944, 9.811, 11.664], [9.586, 7.378, 6.679], [9.504, 0.503, 5.254], [8.792, 3.213, 5.254], [6.974, 1.133, 5.064], [3.602, 1.794, 10.952], [6.045, 9.573, 6.409], [5.916, 4.831, 12.856], [5.433, 1.809, 6.951], [8.686, 4.574, 6.199], [8.226, 9.746, 12.636], [7.071, 0.327, 12.458], [1.975, 5.658, 11.283], [1.196, 0.878, 8.204], [3.252, 10.06, 14.552], [10.424, 8.464, 5.782], [7.758, 2.538, 19.908], [0.817, 7.769, 19.928], [9.566, 5.142, 18.066], [6.244, 8.952, 19.48], [9.594, 1.225, 21.783], [2.792, 3.92, 19.495], [4.3, 8.15, 19.838], [4.429, 5.18, 19.554], [4.382, 1.323, 17.712], [9.42, 3.772, 19.418], [9.762, 9.008, 19.319], [2.403, 8.988, 19.45], [6.094, 5.004, 23.172], [0.851, 2.863, 19.812], [4.345, 8.956, 23.536], [4.39, 2.605, 19.914], [4.345, 7.588, 22.066], [2.282, 2.847, 13.984], [2.59, 3.754, 21.586], [6.094, 6.472, 21.777], [9.597, 3.753, 21.589], [9.593, 5.002, 23.174], [2.592, 1.224, 21.78], [7.539, 1.193, 18.312], [4.341, 3.707, 23.536], [0.846, 8.953, 23.538], [6.192, 7.744, 17.912], [9.593, 6.472, 21.781], [5.238, -0.03, 16.502], [0.846, 3.706, 23.548], [0.843, 0.895, 23.598], [7.844, 0.899, 23.597], [8.083, 10.164, 19.423], [7.84, 6.151, 23.595], [6.101, 3.751, 21.588], [4.345, 0.897, 23.59], [9.046, 7.994, 17.656], [4.344, 2.338, 22.065], [6.101, 9.001, 21.583], [9.574, 2.018, 15.806], [0.843, 7.587, 22.063], [0.843, 6.149, 23.596], [7.844, 7.59, 22.064], [7.956, 6.377, 18.218], [2.306, 5.141, 18.007], [0.79, 10.375, 19.848], [4.172, 4.983, 16.12], [1.002, 1.904, 16.4], [9.594, 10.25, 23.169], [1.041, 1.227, 18.319], [5.713, 0.288, 18.939], [5.761, 0.142, 13.431], [2.596, 6.473, 21.781], [6.096, 10.253, 23.168], [9.596, 9.002, 21.582], [7.923, 7.692, 19.93], [6.06, 3.984, 19.465], [8.115, 0.536, 16.55], [0.843, 2.34, 22.072], [7.846, 2.342, 22.07], [2.593, 10.249, 23.168], [7.849, 3.707, 23.547], [0.032, 10.016, 17.515], [7.764, 5.05, 19.816], [2.593, 5.002, 23.172], [6.097, 1.224, 21.778], [4.071, 7.767, 15.622], [4.346, 6.149, 23.598], [7.847, 8.956, 23.539], [5.156, 9.341, 15.02], [2.593, 9.001, 21.581], [2.836, 0.119, 18.303], [6.055, 2.623, 17.831], [7.519, 4.39, 12.959], [1.589, 6.141, 15.327], [5.919, 6.14, 13.85], [2.728, 2.605, 17.988], [-0.204, 5.787, 14.246], [9.696, 3.377, 11.863], [-0.095, 3.892, 15.17], [-0.18, 8.095, 15.026], [9.463, 2.206, 18.015], [4.208, 2.304, 15.814], [9.939, 0.374, 14.719], [4.21, 6.55, 17.674], [2.19, 3.88, 16.03], [2.476, 7.98, 17.695], [10.142, 10.024, 12.974], [9.123, 9.328, 16.123], [8.128, 6.045, 15.33], [7.81, 3.017, 15.563], [1.932, 8.34, 15.518], [0.231, 0.993, 11.808], [6.05, 3.911, 15.785], [3.735, 1.623, 13.707]]}, "run_times": ["melt and quench of 2 cells with the learned potential PET-MAD, 64 runs (167 atoms): 2,553 to 7,236 s each on 4 vCPUs (AMD EPYC, Intel Xeon).", "r²SCAN relaxation, 128 runs (167 atoms): 514 to 8,829 s each on 16 vCPUs (AMD EPYC, Intel Xeon).", "HSE06 single point, 4 runs (167 atoms): 463 to 1,348 s each on 16 vCPUs (AMD EPYC, Intel Xeon)."]}